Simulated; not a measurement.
{"title": "Selective deposition: a molecule's loss from a full layer of pyridine on bare Mo(110), by H₂O [water]", "notation": "A star marks what is bound to the surface. Where an atom or a bond is called the face's, it may be the layer's.", "scope": "Only a few sorts of loss were searched, and “the by-product” is whatever leaves the layer. The co-reactant has to react within the layer. Any that splits elsewhere on the metal and diffuses in is left out. No other isomer of what leaves was searched.", "series": [{"series": "Selective deposition: a molecule's loss from a layer of pyridine on each surface, by H₂O [water]", "what_changes": "the surface"}, {"series": "Selective deposition: a molecule's loss from a layer of each inhibitor on bare Mo(110), by H₂O [water]", "what_changes": "the inhibitor"}, {"series": "Selective deposition: a molecule's loss from a layer of pyridine on bare Mo(110), by each co-reactant", "what_changes": "the co-reactant"}], "method": {"slab": "The slab was cut from the bulk crystal, with 4 atomic layers. The lowest 2 are held at the bulk's places. Its pattern was then repeated in a wider cell. It carries a layer of C₅H₄N from pyridine, held by N–Mo and C–Mo bonds (pyridine → C₅H₄N* + ½ H₂), with 7 in the cell, or 4.6 per nm². Learned potentials proposed that packing, and it's full by our own criterion. For each sort of loss up to three molecules were tried, from the half that the potential finds better held (or the nearest pairs, for a disulfide), and the easiest is given. A weaker one may go sooner, and the last ones later. For this record DFT relaxed all but the 44 held atoms of the slab's 158 (Mo₈₈C₃₅H₂₈N₇), in a periodic cell of 12.96 by 13.34 Å at 117° (1.54 nm²) that is 27.5 Å high.", "dft": "Plane-wave PAW DFT, with a cutoff of 540 eV (around which the plane waves fade out), a 2×2 mesh of k-points shifted from Γ by 0.5 and 0.5 of a step, Gaussian smearing of 0.2 eV and a dipole correction. Each gas is one molecule in a box, at the same cutoff. Structures were converged on r²SCAN+rVV10's own forces, to 0.03 eV/Å unless a doubt says otherwise, by our optimiser, in which a learned potential only chooses the next point. Each energy is then a single point with a search for lower electronic states, magnetic ones included. The values in optB88-vdW, rev-vdW-DF2 and RPBE are such single points on r²SCAN+rVV10's structures, and not those methods' own minima or saddles. RPBE has no dispersion term, so can put a state that dispersion binds, as it does a large adsorbed molecule, far too high.", "search_for_poses": "The bound state is the lowest unreacted one that the searches for reactions met, so only places near the reacting sites were tried.", "search_for_reactions": "The sorts of reaction were chosen by rule, from the molecule's groups and the face's sites. Each was searched with the potential PET-MAD (PET-MAD-S 1.6, learned from r²SCAN without spin), with D3(BJ) added, from many docked starts at a few sites of each kind, by climbing from half-made bonds and by driving them. DFT followed the likeliest paths of the likeliest sorts, going by their tops and by how firmly their products are held. A product is its own path's, and a lower one may lie at another site. A saddle has a negative curvature in DFT, and was followed down on both sides. No barrier was searched for between the gas, the bound state and a path's own start. A lower path, or another reaction altogether, may exist.", "warnings": "The optimiser's points go through the program's interface for dynamics, which can warn of a trajectory's energy whenever the search jumps to an unrelated structure. A real change of electronic state at a given structure shows against its single point, and is then listed as a doubt.", "states": "All of these are r²SCAN+rVV10's, unless a key names another method. An atom's number is its place in the cell, and a bonded neighbour is any atom within about 1.3 times the sum of the covalent radii, which at a saddle can be a mere contact. Energies count from the surface before the step, with any arriving gas far away. An imaginary wavenumber is from DFT's curvature along a direction that the optimiser's model gave, so its size is a lower limit. Where a molecule has no bound empty level, its LUMO is a state of its box. The dipole is the whole cell's, and is positive where its positive end is on top. Lists of vibrations hold the other atoms still, and so can give a smaller imaginary one. Positions are those of the molecule and the atoms that hold it, with the vacuum along +z."}, "known_errors": ["This method's transition states missed our check against measurements: r²SCAN+rVV10 put 18 of 19, mostly of small molecules on silicon and metals, lower against the gas than experiments do, and was off by 0.38 eV on average (76% of their mean size, or 3.7 decades in a rate at 250 °C), and rev-vdW-DF2 by 0.30 eV (59%). A second check judged r²SCAN+rVV10's mean errors by pass marks that we fixed beforehand. Its measurements are mostly of small molecules, and its desorptions mostly of weakly bound ones, near 200 K. The 55 free-energy barriers to desorption from metals were 22% off, mostly too high, which passes, but is no better than guessing one value for all (rev-vdW-DF2 was 30% off, mostly too low, and misses). Without Au and Ag r²SCAN+rVV10's error is 32%, which would miss. The 31 on bare oxides and graphite were 18% off, which passes (rev-vdW-DF2 was 29% off, and misses). The 20 prefactors of desorption were 1.5 decades off, mostly too high, which only just passes, but is no better than guessing one value for all. The 16 free-energy barriers to a first reaction on metals were 26% off, mostly too low, which misses (rev-vdW-DF2 was 26% off, mostly too low, and misses). The 14 free-energy barriers to a layer's decomposition on metals were 51% off, mostly too high, which misses, and is no better than guessing one value for all (rev-vdW-DF2 was 50% off, and misses). The worst was four times too high, in a perfect layer that left its fragments no free site, and 3 more layers gave no value. The 10 chances that a precursor reacts at a collision were 4.2 decades off, too high in 8, which misses, and is no better than guessing one value for all (rev-vdW-DF2 was 4.0 decades off, too high in 8, and misses). About half of those references are our estimates from the dose that saturates a face, whereas the calculation is for its best site. The 12 chances that H₂ or CH₄ reacts at a collision with a metal were 1.6 decades off, too high in 12, which passes (rev-vdW-DF2 was 1.0 decades off, too high in 10, and passes). The 43 full layers' densities were 27% off, which misses. On metals the outcome was right for 42 of 43 molecules that react on heating, and 18 of 27 that leave whole, which misses. Another 5 of its slowest cases hadn't ended. No rate was checked for a precursor of Mo, Ru or Hf, on a native oxide, or for any precursor on a layer.", "Outside the rates, energies are electronic ones, extrapolated to no smearing, with no zero-point, thermal or entropy terms and no spin–orbit coupling. They hold for this slab and coverage, and the slab's size wasn't varied for this case.", "The layer is one small, perfect patch, and its neighbours' rearranging adds noise to every energy. A molecule beside a gap, a step or an earlier loss may go much sooner. One that has made further bonds to the face or to its neighbours, which this layer leaves out, may go much later.", "These are calculated steps on ideal slabs, and no forecast of whether or where a film grows, even where the methods agree. A rule that we built on such steps called 22 of 50 published cases of selective deposition rightly (44%), where always saying “no selectivity” gets 25."], "doubts": ["Some of these results are doubtful; see the notes after them."], "binding": {"value": {"quantity": "adsorption energy, which is negative where it binds. With its sign turned it's the barrier to desorption, if none lies in the way of adsorption", "eV": {"r²SCAN+rVV10": -0.35, "optB88-vdW": -0.31, "rev-vdW-DF2": -0.26, "RPBE": 0.11}, "agreement": "The slab's 3 methods with dispersion agree on the sign, and span 0.09 eV, or 26% of r²SCAN+rVV10's value. RPBE, without dispersion, has the opposite sign to r²SCAN+rVV10."}, "held_by": "no bond or hydrogen bond, going by distances", "shortest_distances_Å": {"its H to the face's C": 2.2}, "states": {"the surface alone": {"bonded_neighbours_Å": {"C104": "H108 1.08, C103 1.36, C99 1.41", "C149": "H155 1.08, C150 1.37, C154 1.42"}, "bader_charges_e": {"C104": 0.0, "C149": -0.02}, "work_function_eV": 2.59, "dipole_e_Å": 1.92}, "the free molecule": {"bonded_neighbours_Å": {"O159": "H160 0.96, H161 0.96", "H160": "O159 0.96", "H161": "O159 0.96"}, "bader_charges_e": {"O159": -1.13, "H160": 0.57, "H161": 0.57}, "homo_lumo_gap_eV": {"r²SCAN+rVV10": 7.22}}, "the bound molecule": {"bonded_neighbours_Å": {"C104": "H108 1.08, C103 1.36, C99 1.42", "C149": "H155 1.08, C150 1.37, C154 1.42", "O159": "H160 0.96, H161 0.97", "H160": "O159 0.96", "H161": "O159 0.97"}, "bader_charges_e": {"C104": -0.03, "C149": -0.04, "O159": -1.18, "H160": 0.57, "H161": 0.57, "sum over the atoms from the gas": -0.04}, "work_function_eV": 2.83, "dipole_e_Å": 1.72}}, "vibrations": {"method": "r²SCAN+rVV10, harmonic, with imaginary wavenumbers written as negative", "moving_atoms": "H2O", "zero_point_energy_less_the_reactants_eV": 0.06, "wavenumbers_per_cm": [3800, 3710, 1636, 383, 264, 241, 149, 86, 76]}, "positions_Å": "C99 3.89 5.14 16.74; C103 5.58 6.09 15.35; C104 4.98 6.03 16.56; H108 5.35 6.66 17.36; C149 6.85 0.58 16.69; C150 7.17 1.16 15.49; C154 6.17 -0.67 16.68; H155 7.15 1.03 17.62; O159 6.67 3.58 17.64; H160 6.17 2.89 17.18; H161 6.22 4.39 17.36"}, "reactions": [{"sort": "the group's replacement by the co-reactant", "equation": "C₅H₄N* + H₂O → pyridine + OH*", "reacting_bonds": {"where_the_path's_search_began": "at a Mo atom bonded to one C and ten Mo, for the second molecule that was tried", "bonds_to_form": ["H160–C121"], "bonds_to_break": ["O159–H160"], "pairs_that_the_search_drew_together": ["O159–Mo68"], "bonds_free_to_break_or_stay": ["C121–Mo68", "C121–Mo69", "C121–Mo72", "N122–Mo69", "N122–Mo73"]}, "outcome": "Two saddles were found on the path.", "values": [{"quantity": "barrier, from the bound molecule to the highest saddle", "eV": {"r²SCAN+rVV10": 0.73, "optB88-vdW": 0.84, "rev-vdW-DF2": 0.77, "RPBE": 1.3}, "agreement": "The slab's 3 methods with dispersion span 0.11 eV, or 15% of r²SCAN+rVV10's value."}, {"quantity": "energy of the highest saddle, from the reactants apart", "eV": {"r²SCAN+rVV10": 0.38, "optB88-vdW": 0.53, "rev-vdW-DF2": 0.5, "RPBE": 1.4}, "agreement": "The slab's 3 methods with dispersion agree on the sign, and span 0.15 eV, or 39% of r²SCAN+rVV10's value. RPBE, without dispersion, has the same sign as r²SCAN+rVV10."}, {"quantity": "largest rise to a saddle on the path itself, between the two states that give it in r²SCAN+rVV10", "definition": "The energy of saddle 2 less that of intermediate 1. It's the path's largest rise from a minimum to a later saddle.", "eV": {"r²SCAN+rVV10": 1.94, "optB88-vdW": 1.75, "rev-vdW-DF2": 1.81, "RPBE": 1.8}, "agreement": "The slab's 3 methods with dispersion span 0.19 eV, or 10% of r²SCAN+rVV10's value."}, {"quantity": "reaction energy with all the products on the surface, from the reactants apart", "eV": {"r²SCAN+rVV10": -0.18, "optB88-vdW": -0.3, "rev-vdW-DF2": -0.12, "RPBE": 0.28}, "agreement": "The slab's 3 methods with dispersion agree on the sign, and span 0.18 eV, or 100% of r²SCAN+rVV10's value. RPBE, without dispersion, has the opposite sign to r²SCAN+rVV10."}, {"quantity": "reaction energy with the by-product in the gas, from the reactants apart", "eV": {"r²SCAN+rVV10": 0.7, "optB88-vdW": 0.66, "rev-vdW-DF2": 0.68, "RPBE": -0.45}, "agreement": "The slab's 3 methods with dispersion agree on the sign, and span 0.04 eV, or 6% of r²SCAN+rVV10's value. RPBE, without dispersion, has the opposite sign to r²SCAN+rVV10."}, {"quantity": "desorption energy of the by-product, which includes the surface's relaxation afterwards, with no barrier searched for", "eV": {"r²SCAN+rVV10": 0.88, "optB88-vdW": 0.96, "rev-vdW-DF2": 0.8, "RPBE": -0.73}, "agreement": "The slab's 3 methods with dispersion agree on the sign, and span 0.16 eV, or 18% of r²SCAN+rVV10's value. RPBE, without dispersion, has the opposite sign to r²SCAN+rVV10."}], "states": [{"state": "the path's start", "is": "a minimum", "energy_eV": -0.11, "lengths_Å": {"H160–C121": 3.26, "O159–H160": 0.99, "O159–Mo68": 2.31, "C121–Mo68": 2.51, "C121–Mo69": 2.41, "C121–Mo72": 2.18, "N122–Mo69": 2.24, "N122–Mo73": 2.19}, "other_bonds_since_the_reactants": "Mo86–O159 formed"}, {"state": "saddle 1", "is": "a saddle", "energy_eV": 0.38, "lengths_Å": {"H160–C121": 2.64, "O159–H160": 1.2, "O159–Mo68": 2.23, "C121–Mo68": 2.63, "C121–Mo69": 2.41, "C121–Mo72": 2.16, "N122–Mo69": 2.27, "N122–Mo73": 2.19}, "angles_deg": {"O159–H160–C121": 106, "Mo68–C121–H160": 48, "Mo69–C121–H160": 59, "Mo72–C121–H160": 115}, "imaginary_wavenumber_per_cm": 1301, "bonded_neighbours_Å": {"Mo68": "H160 2.15, O159 2.23, C121 2.63, 10 Mo at 2.63 to 3.25", "Mo69": "N122 2.27, C121 2.41, 10 Mo at 2.63 to 3.18", "Mo72": "C121 2.16, C151 2.42, N152 2.26, 10 Mo at 2.68 to 3.13", "Mo73": "N122 2.19, 10 Mo at 2.63 to 3.21", "C121": "N122 1.42, C120 1.44, Mo72 2.16, Mo69 2.41, Mo68 2.63", "N122": "C123 1.38, C121 1.42, Mo73 2.19, Mo69 2.27", "O159": "H161 0.97, H160 1.20, Mo68 2.23, Mo86 2.24", "H160": "O159 1.20, Mo68 2.15, Mo87 2.17"}, "bader_charges_e": {"Mo68": 0.28, "Mo69": 0.27, "Mo72": 0.49, "Mo73": 0.23, "C121": -0.09, "N122": -1.32, "O159": -1.21, "H160": 0.23}, "work_function_eV": 2.54, "dipole_e_Å": 1.96, "other_bonds_since_the_reactants": "Mo86–O159 and Mo87–H160 formed"}, {"state": "intermediate 1", "is": "a minimum", "energy_eV": -1.68, "lengths_Å": {"H160–C121": 3.32, "O159–H160": 3.82, "O159–Mo68": 2.11, "C121–Mo68": 2.55, "C121–Mo69": 2.39, "C121–Mo72": 2.18, "N122–Mo69": 2.25, "N122–Mo73": 2.19}, "bonded_neighbours_Å": {"Mo68": "O159 2.11, C121 2.55, 10 Mo at 2.61 to 3.20", "Mo69": "H160 1.95, N122 2.25, C121 2.39, 10 Mo at 2.61 to 3.20", "Mo72": "C121 2.18, C151 2.40, N152 2.26, 10 Mo at 2.68 to 3.14", "Mo73": "N122 2.19, 10 Mo at 2.64 to 3.19", "C121": "N122 1.43, C120 1.43, Mo72 2.18, Mo69 2.39, Mo68 2.55", "N122": "C123 1.38, C121 1.43, Mo73 2.19, Mo69 2.25", "O159": "H161 0.97, Mo68 2.11, Mo86 2.14", "H160": "Mo87 1.89, Mo69 1.95, Mo67 2.03"}, "bader_charges_e": {"Mo68": 0.42, "Mo69": 0.38, "Mo72": 0.48, "Mo73": 0.23, "C121": -0.13, "N122": -1.3, "O159": -1.21, "H160": -0.46}, "work_function_eV": 2.58, "dipole_e_Å": 1.92, "other_bonds_since_the_reactants": "Mo67–H160, Mo69–H160, Mo86–O159 and Mo87–H160 formed"}, {"state": "saddle 2", "is": "a saddle", "energy_eV": 0.26, "lengths_Å": {"H160–C121": 1.09, "O159–H160": 2.15, "O159–Mo68": 2.13, "C121–Mo68": 2.93, "C121–Mo69": 2.9, "C121–Mo72": 2.72, "N122–Mo69": 2.14, "N122–Mo73": 2.49}, "angles_deg": {"O159–H160–C121": 169, "Mo68–C121–H160": 38, "Mo69–C121–H160": 74, "Mo72–C121–H160": 93}, "imaginary_wavenumber_per_cm": 195, "bonded_neighbours_Å": {"Mo68": "O159 2.13, 10 Mo at 2.64 to 3.20", "Mo69": "N122 2.14, 10 Mo at 2.63 to 3.13", "Mo72": "N152 2.31, C151 2.40, 10 Mo at 2.64 to 3.18", "Mo73": "N122 2.49, C123 2.68, 10 Mo at 2.68 to 3.20", "C121": "H160 1.09, C120 1.40, N122 1.41", "N122": "C123 1.37, C121 1.41, Mo69 2.14, Mo73 2.49", "O159": "H161 0.97, Mo68 2.13, Mo86 2.16", "H160": "C121 1.09"}, "bader_charges_e": {"Mo68": 0.28, "Mo69": 0.25, "Mo72": 0.3, "Mo73": 0.1, "C121": 0.25, "N122": -1.31, "O159": -1.22, "H160": -0.01}, "work_function_eV": 2.57, "dipole_e_Å": 1.93, "other_bonds_since_the_reactants": "Mo86–O159 formed"}, {"state": "the path's end", "is": "a minimum", "energy_eV": -0.18, "lengths_Å": {"H160–C121": 1.08, "O159–H160": 2.36, "O159–Mo68": 2.11, "C121–Mo68": 3.49, "C121–Mo69": 3.23, "C121–Mo72": 3.6, "N122–Mo69": 2.32, "N122–Mo73": 3.21}, "bonded_neighbours_Å": {"Mo68": "O159 2.11, 10 Mo at 2.63 to 3.20", "Mo69": "N122 2.32, 10 Mo at 2.63 to 3.19", "Mo72": "N152 2.29, C151 2.40, 10 Mo at 2.65 to 3.11", "Mo73": "10 Mo at 2.62 to 3.16", "C121": "H160 1.08, N122 1.36, C120 1.38", "N122": "C123 1.35, C121 1.36, Mo69 2.32", "O159": "H161 0.97, Mo68 2.11, Mo86 2.18", "H160": "C121 1.08"}, "bader_charges_e": {"Mo68": 0.25, "Mo69": 0.2, "Mo72": 0.21, "Mo73": -0.03, "C121": 0.49, "N122": -1.32, "O159": -1.22, "H160": 0.06}, "work_function_eV": 2.41, "dipole_e_Å": 2.07, "other_bonds_since_the_reactants": "Mo86–O159 formed"}, {"state": "the surface after the step", "is": "a minimum", "lengths_Å": {"O159–Mo68": 2.08}, "bonded_neighbours_Å": {"Mo68": "O159 2.08, 10 Mo at 2.59 to 3.16", "Mo69": "10 Mo at 2.59 to 3.16", "Mo72": "N152 2.28, C151 2.39, 10 Mo at 2.60 to 3.15", "Mo73": "10 Mo at 2.64 to 3.16", "O159": "H161 0.97, Mo68 2.08, Mo88 2.23, Mo86 2.26"}, "bader_charges_e": {"Mo68": 0.21, "Mo69": -0.06, "Mo72": 0.2, "Mo73": -0.08, "O159": -1.25}, "work_function_eV": 2.64, "dipole_e_Å": 1.88, "other_bonds_since_the_reactants": "Mo86–O159 and Mo88–O159 formed"}, {"state": "the leaving gas", "is": "a molecule of C₅H₅N", "lengths_Å": {"H160–C121": 1.09}, "bonded_neighbours_Å": {"C121": "H160 1.09, N122 1.33, C120 1.39", "N122": "C123 1.33, C121 1.33", "H160": "C121 1.09"}, "bader_charges_e": {"C121": 0.58, "N122": -1.24, "H160": 0.03}, "homo_lumo_gap_eV": {"r²SCAN+rVV10": 4.56}}], "vibrations_at_its_top": {"method": "r²SCAN+rVV10, harmonic, with imaginary wavenumbers written as negative", "moving_atoms": "C5H6NO", "zero_point_energy_less_the_reactants_eV": -0.09, "wavenumbers_per_cm": [3669, 3185, 3165, 3159, 3139, 1590, 1495, 1440, 1377, 1344, 1248, 1194, 1142, 1084, 1036, 1016, 978, 942, 886, 835, 830, 734, 676, 660, 620, 606, 443, 413, 398, 328, 263, 242, 233, 214, 206, 163, 104, 97, -1308]}, "positions_Å": {"saddle 1": "Mo68 4.19 11.30 12.64; Mo69 3.84 8.70 12.66; Mo72 1.55 10.81 12.68; Mo73 1.17 7.99 12.67; Mo86 6.89 11.88 12.66; Mo87 6.50 9.02 12.66; C119 3.21 9.91 16.72; C120 3.06 10.61 15.56; C121 2.67 9.99 14.33; N122 2.37 8.60 14.39; C123 2.62 7.90 15.54; C124 3.02 8.50 16.70; H125 3.47 10.41 17.64; H126 3.19 11.69 15.56; H127 2.47 6.83 15.47; H128 3.17 7.89 17.59; O159 5.58 11.27 14.38; H160 5.29 10.15 14.06; H161 5.52 11.45 15.32", "the surface after the step": "Mo68 4.11 11.24 12.59; Mo69 3.78 8.66 12.56; Mo72 1.55 10.76 12.63; Mo73 1.13 8.06 12.57; Mo86 6.88 11.83 12.76; Mo88 4.64 14.01 12.72; O159 5.11 12.31 14.07; H161 5.01 12.11 15.01"}}], "rates": {"about": "Rates are by transition-state theory, from each named method's energies on r²SCAN+rVV10's structures, with a value for each temperature. The spread is the range of the methods' logarithms. rev-vdW-DF2 and optB88-vdW are close kin, so their agreement shows little. Gases are ideal, with their translation, rigid rotation, symmetry number and spin. Calculated vibrations are r²SCAN+rVV10's harmonic ones, of the whole molecule and of the surface's light atoms that it engages. A small imaginary one counts as real, and any under 50 cm⁻¹ is raised to that. Every site is taken to cover 0.2 nm², to match the calculated one, to ignore its neighbours and to trap each molecule that strikes it while it's empty. Desorption follows from that by detailed balance. “At once” marks a constant over kT/h, about 10¹³ s⁻¹, where this theory fails and no spread is given. A reaction's rate is how fast an unreacted site is converted for good, if that were its only reaction. A layer's group that leaves as a molecule counts as lost only once it's in the gas. The rate includes the wait for a molecule, so it can't exceed the collisions, and methods that all reach that limit may still differ on the barrier. Tunnelling, other conformers and a weakly bound molecule's free gliding are left out, so the spread isn't the whole error. These are single steps on an ideal face, and not rates of growth.", "celsius": [150, 250, 350, 450], "gas_pressure_Pa": 10, "log10_collisions_with_a_site_per_second": [4.8, 4.7, 4.7, 4.7], "the_whole_molecule": {"vibrations": "calculated", "entropy_of_adsorption_J_per_mol_K_at_250_C_and_1_bar": -119, "desorption": {"log10_prefactor_per_second_at_250_C": 14.7, "arrhenius_activation_energy_eV_at_250_C": {"r²SCAN+rVV10": 0.24, "optB88-vdW": 0.2}, "log10_rate_constant_per_second": {"r²SCAN+rVV10": [11.8, 12.4, 12.7, 13.0], "rev-vdW-DF2": [12.8, "at once", "at once", "at once"], "optB88-vdW": [12.3, 12.8, 13.1, "at once"], "spread": [1.0, null, null, null]}}, "log10_share_of_sites_taken_if_it_did_not_react": {"r²SCAN+rVV10": [-7.0, -7.6, -8.0, -8.3], "rev-vdW-DF2": [-8.1, -8.5, -8.8, -8.9], "optB88-vdW": [-7.5, -8.1, -8.4, -8.6], "spread": [1.1, 0.9, 0.8, 0.6]}}, "reactions": [{"equation": "C₅H₄N* + H₂O → pyridine + OH*", "note": "Its path passes through a minimum at -1.68 eV in r²SCAN+rVV10, and its rate includes the wait there, with another state's vibrations standing in for that minimum's.", "vibrations": "calculated", "over_its_transition_state_from_the_bound_molecule": {"log10_prefactor_per_second_at_250_C": 11.2, "arrhenius_activation_energy_eV_at_250_C": {"r²SCAN+rVV10": 0.56, "rev-vdW-DF2": 0.6, "optB88-vdW": 0.67}, "log10_rate_constant_per_second": {"r²SCAN+rVV10": [4.5, 5.8, 6.7, 7.3], "rev-vdW-DF2": [4.1, 5.5, 6.4, 7.1], "optB88-vdW": [3.3, 4.8, 5.8, 6.6], "spread": [1.2, 1.0, 0.9, 0.7]}}, "log10_reverse_rate_constant_per_second": {"r²SCAN+rVV10": [8.7, 9.5, 10.1, 10.5], "rev-vdW-DF2": [8.0, 8.9, 9.6, 10.1], "optB88-vdW": [5.5, 6.9, 7.9, 8.6], "spread": [3.2, 2.6, 2.2, 1.9]}, "desorption_of_its_by_product": {"log10_prefactor_per_second_at_250_C": 17.2, "arrhenius_activation_energy_eV_at_250_C": {"r²SCAN+rVV10": 0.77, "rev-vdW-DF2": 0.69, "optB88-vdW": 0.85}, "log10_rate_constant_per_second": {"r²SCAN+rVV10": [8.0, 9.8, 11.0, 11.8], "rev-vdW-DF2": [9.0, 10.6, 11.6, 12.4], "optB88-vdW": [7.0, 9.0, 10.3, 11.2], "spread": [2.0, 1.6, 1.3, 1.2]}}, "log10_chance_that_a_colliding_molecule_reacts_before_it_leaves": {"r²SCAN+rVV10": [-8.1, -6.8, -6.1, -5.7], "rev-vdW-DF2": [-8.8, -7.8, -7.1, -6.5], "optB88-vdW": [-9.1, -8.0, -7.3, -6.7], "spread": [1.0, 1.2, 1.2, 1.0]}, "log10_rate_per_site_per_second": {"r²SCAN+rVV10": [-10.4, -5.7, -2.6, -1.1], "rev-vdW-DF2": [-8.7, -4.5, -2.4, -1.9], "optB88-vdW": [-8.0, -4.0, -2.6, -2.0], "spread": [2.4, 1.7, 0.2, 0.9]}}]}, "notes_on_the_results": {"doubts": ["The layer is crowded, in that its weakest molecule gains 1.4 eV less than a lone one in r²SCAN+rVV10. Any one molecule's loss can relieve that, so a fast loss may only thin the layer."]}, "run_times": ["r²SCAN+rVV10 relaxation, with the learned potential PET-MAD choosing the steps, 7 runs (150 to 161 atoms): 197 to 678 s each on 16 vCPUs (AMD EPYC, Intel Xeon).", "r²SCAN+rVV10 single point, with a search for lower electronic states, 12 runs (150 to 161 atoms): 1,127 to 3,895 s each on 16 vCPUs (AMD EPYC, Intel Xeon).", "r²SCAN+rVV10 relaxation of a molecule in the DFT code, with the learned potential PET-MAD choosing the steps, 2 runs (3 to 11 atoms): 14 to 24 s each on 8 vCPUs (AMD EPYC).", "r²SCAN+rVV10 single point of a molecule in the DFT code, with a search for lower electronic states, 2 runs (3 to 11 atoms): 15 to 35 s each on 8 vCPUs (AMD EPYC).", "search for the step's paths with the learned potential PET-MAD and D3(BJ) (161 atoms): 7,551 s on 32 vCPUs (AMD EPYC).", "r²SCAN+rVV10 search for saddles and their ends in the DFT code, with the learned potential PET-MAD choosing the steps (161 atoms): 13,391 s on 16 vCPUs (AMD EPYC).", "anneals by molecular dynamics, and relaxations with a learned potential, and not DFT (150 atoms): 63 s on one shared H100.", "rev-vdW-DF2 single point of a molecule in the DFT code, with a search for lower electronic states, 2 runs (3 to 11 atoms): 9 to 35 s each on 8 vCPUs (AMD EPYC).", "optB88-vdW single point of a molecule in the DFT code, with a search for lower electronic states, 2 runs (3 to 11 atoms): 16 to 36 s each on 8 vCPUs (AMD EPYC).", "RPBE single point of a molecule in the DFT code, with a search for lower electronic states, 2 runs (3 to 11 atoms): 6 to 20 s each on 8 vCPUs (AMD EPYC).", "rev-vdW-DF2 single point, with a search for lower electronic states (158 atoms): 2,187 s on 16 vCPUs (Intel Xeon).", "optB88-vdW single point, with a search for lower electronic states (158 atoms): 1,073 s on 16 vCPUs (Intel Xeon).", "RPBE single point, with a search for lower electronic states (158 atoms): 2,057 s on 16 vCPUs (Intel Xeon).", "rev-vdW-DF2 single points on 6 structures in the DFT code, with a search for lower electronic states (161 atoms): 5,307 s on 16 vCPUs (Intel Xeon).", "optB88-vdW single points on 6 structures in the DFT code, with a search for lower electronic states (161 atoms): 3,692 s on 16 vCPUs (AMD EPYC).", "RPBE single points on 6 structures in the DFT code, with a search for lower electronic states (161 atoms): 3,324 s on 16 vCPUs (AMD EPYC).", "r²SCAN+rVV10 force constants by finite differences in the DFT code, 6 runs (150 to 161 atoms): 667 to 7,769 s each on 16 vCPUs (AMD EPYC, Intel Xeon).", "r²SCAN+rVV10 force constants by finite differences in the DFT code, 2 runs (3 to 11 atoms): 57 to 240 s each on 8 vCPUs (AMD EPYC)."]}